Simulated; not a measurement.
{"material": "amorphous Sb₂₅Se₇₅", "family": "selector and phase-change alloys", "design": {"base": "Se", "second": "Sb", "second_percent": 25, "third": null, "third_percent": 0, "fourth": null, "fourth_percent": 0}, "nominal_atomic_percent": {"Sb": 25.0, "Se": 75.0}, "method": "One cell of this glass. A learned potential (a NEP) made a melt of about 100 atoms at 1400 K. The DFT code then cooled it on r²SCAN+rVV10's own forces, from 1200 to 300 K at 14 K/ps under 0.3 GPa, at Γ, with large-core PAW datasets, a cutoff of 300 eV, a smearing of 0.15 eV, steps of 10 fs and a loose convergence of the electrons. It then relaxed the atoms and the volume at 0 K, with its usual datasets. One cell's values scatter about the glass's. The load was chosen to bring six trial glasses near their measured densities when a learned potential cooled them. So fast a quench leaves more disorder than a real glass has, and the composition may really crystallise or unmix. The DFT code calculated the cells in r²SCAN+rVV10 at Γ, without spin. A cell counts as relaxed if no force is over 0.15 eV/Å. A learned potential proposes how the ions follow a strain or a field, and directions in which it slides are pinned. That can leave one cell's modulus a fifth too high. The moduli are Voigt's averages, an upper bound. Neighbours are counted within 0.4 Å of the sum of their covalent radii but not across four-membered rings, and their means are over the atoms. The mean bond length averages each kind of bond's median. The formation energy is from the elements' crystals, in the same build and at the same cutoff but on their own k-meshes, with no correction. The electrons' responses are plain r²SCAN's. ε∞ and the Born charges are by perturbation theory, on a shifted 2×2×2 mesh. The spectrum is the DFT code's, of independent electrons on a 2×2×2 mesh, with the empty bands raised by HSE06's shift. Tauc's line is fitted where α is 100,000 to 400,000 per cm. The index is at 1550 nm, from that spectrum alone. The index leaves out the defects' absorption, below the Tauc gap or under 0.25 eV in r²SCAN. From that cut up to the foot of the range of Tauc's fit, or to 0.2 eV above the cut if that is higher, ε₂ is capped by a curve of Tauc's form, (1 − cut/E)², which is scaled to meet the spectrum there, so that ε₂ falls to zero with no step. That shape is a choice. The cut, and the share of ε₂ that the cap keeps, are the whole glass's. A nearly gapless cell's index can be a fifth from the others'. In plain r²SCAN this cell's gap is 1.28 eV at Γ, but 1.13 eV on the spectrum's mesh, so a gap at Γ overstates its band gap.", "check_against_measurements": "None of these values has been checked against measurements.", "atoms_in_the_cell": {"Sb": 26, "Se": 77}, "density_g_per_cm3": 4.687, "youngs_modulus_gpa": null, "mean_coordination": 2.252, "mean_bond_length_angstrom": 2.536, "formation_energy_ev_per_atom": -0.07, "static_dielectric_constant": 12.93, "refractive_index": 2.847, "tauc_gap_ev": 1.525, "bulk_modulus_gpa": null, "shear_modulus_gpa": null, "electronic_dielectric_constant": 8.203, "hse06_gap_between_levels_at_gamma_ev": 1.756, "failures": [], "structure_relaxed_by_dft": {"cubic_cell_side_angstrom": 14.852, "positions_angstrom": {"Sb": [[0.051, 2.856, 0.114], [0.689, 14.849, 2.663], [13.745, 9.476, 12.35], [2.502, 12.545, 11.616], [3.798, 13.847, 0.443], [5.712, 0.669, 3.295], [5.429, 9.167, 4.261], [10.067, 12.327, 2.783], [12.759, 11.042, 5.56], [11.389, 9.454, 0.685], [9.097, 5.012, 5.647], [7.458, 8.22, 14.399], [6.099, 11.878, 12.928], [2.469, 8.868, 10.306], [10.73, 2.347, 2.089], [2.457, 13.726, 8.026], [1.224, 2.349, 10.177], [9.512, 7.039, 10.403], [7.974, 2.284, 14.498], [7.444, 12.333, 7.99], [7.417, 0.463, 10.926], [5.268, 1.255, 7.34], [0.436, 8.299, 6.69], [7.655, 3.934, 8.644], [2.14, 11.466, 4.196], [10.761, 12.142, 11.927]], "Se": [[13.016, 5.127, 6.397], [0.716, 13.057, 9.809], [12.68, 8.761, 6.818], [11.164, 6.209, 2.553], [14.38, 2.288, 2.6], [6.032, 6.351, 2.08], [6.426, 0.477, 13.312], [3.937, 1.287, 5.104], [12.693, 2.824, 9.625], [10.948, 0.374, 5.057], [11.453, 12.047, 0.584], [5.116, 6.552, 11.601], [5.079, 4.21, 2.181], [7.775, 1.37, 6.34], [4.006, 11.034, 10.137], [12.042, 13.889, 3.459], [3.1, 6.17, 4.755], [9.019, 5.627, 12.57], [10.486, 14.43, 13.184], [9.551, 7.019, 4.085], [10.972, 10.119, 3.871], [2.17, 4.76, 6.317], [8.438, 10.121, 8.842], [4.814, 4.226, 11.506], [5.121, 7.138, 9.309], [13.953, 0.863, 10.143], [5.029, 10.976, 6.126], [7.084, 3.635, 11.28], [14.354, 0.799, 6.162], [14.24, 5.642, 4.446], [7.455, 10.34, 1.173], [2.299, 1.532, 7.998], [9.533, 13.937, 8.432], [12.265, 0.134, 6.989], [7.709, 12.671, 11.033], [1.531, 9.7, 12.588], [5.205, 3.794, 7.844], [0.586, 13.563, 6.143], [9.915, 1.086, 11.496], [8.196, 3.226, 3.917], [1.444, 5.825, 11.751], [5.109, 13.09, 2.56], [11.309, 12.785, 9.466], [0.284, 9.426, 9.065], [12.945, 4.564, 0.087], [5.058, 7.476, 0.238], [11.335, 3.724, 5.528], [2.685, 10.632, 6.625], [9.414, 9.683, 6.675], [3.196, 9.361, 3.008], [1.714, 12.206, 0.81], [11.077, 6.8, 12.946], [13.38, 12.034, 12.257], [1.334, 6.411, 14.044], [11.614, 2.646, 14.477], [14.616, 10.426, 3.805], [8.94, 0.58, 1.394], [8.08, 12.071, 14.573], [7.408, 14.364, 4.926], [5.505, 3.018, 0.211], [8.067, 11.312, 5.594], [6.531, 9.376, 12.281], [1.11, 6.106, 7.978], [14.837, 13.735, 0.422], [2.915, 1.281, 11.91], [13.873, 9.08, 0.076], [4.077, 14.492, 10.699], [10.507, 9.163, 13.044], [7.36, 6.591, 8.65], [8.882, 4.208, 1.82], [13.092, 7.343, 3.319], [2.043, 4.553, 0.411], [2.78, 1.114, 1.508], [12.904, 4.014, 11.655], [10.492, 5.381, 8.868], [14.041, 5.988, 11.087], [5.059, 7.051, 5.795]]}}, "notes_on_the_results": {"why_null": "Values of youngs_modulus_gpa, bulk_modulus_gpa and shear_modulus_gpa that aren't known to be sound are left out."}, "run_times": ["melt and quench on a learned NEP in LAMMPS, and an anneal on PET-MAD-S 1.6, of which only 4 hot melts are used here, 6 runs (97 to 103 atoms): 1,225 to 1,747 s each on 4 vCPUs (AMD EPYC).", "r²SCAN+rVV10 dynamics in the DFT code, for one of a quench's four stages, 16 runs (97 to 103 atoms): 2,170 to 11,872 s each on 16 vCPUs (AMD EPYC, Intel Xeon).", "r²SCAN+rVV10 relaxation, 4 runs (97 to 103 atoms): 121 to 397 s each on 8 vCPUs (AMD EPYC, Intel Xeon).", "r²SCAN+rVV10 elastic constants in the DFT code, with the ions' moves proposed by the learned potential PET-MAD-S 1.6, 4 runs (97 to 103 atoms): 224 to 426 s each on 16 vCPUs (Intel Xeon).", "r²SCAN optical spectrum and HSE06 levels in the DFT code, 4 runs (97 to 103 atoms): 126 to 503 s each on 16 vCPUs (AMD EPYC, Intel Xeon).", "r²SCAN response to a field in the DFT code, 4 runs (97 to 103 atoms): 526 to 849 s each on 16 vCPUs (Intel Xeon).", "r²SCAN+rVV10 force constants in the DFT code, along moves proposed by the learned potential PET-MAD-S 1.6, 4 runs (97 to 103 atoms): 157 to 685 s each on 16 vCPUs (Intel Xeon)."]}